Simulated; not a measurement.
{"formula": "RbLiLaBr5", "space_group": "C2/c", "property": "electric field gradients and quadrupole couplings", "method": {"name": "r²SCAN+rVV10", "program": "dft", "known_error": "In our tests on 74 crystals, 83 quadrupole couplings of various elements lay typically 10% from the measured ones, and within 25% four times in five, though small ones can be far off."}, "notes": ["The gradients are for atoms at rest. Vzz is the tensor's principal value of largest size. A coupling is the size of eQVzz/h, for the isotope's tabulated quadrupole moment Q (Stone, IAEA, INDC(NDS)-0833, 2021). A site's number counts its element's sites in the structure's order.", "The remaining notes are on the crystal's structure and ground state.", "The gap of a halide in r²SCAN+rVV10 is typically 25 to 35% too narrow, by our tests."], "caution": "Some of these results are doubtful; see the notes after them.", "structure": {"cell": {"a": 9.221, "b": 12.817, "c": 10.484, "beta": 110.55}, "sites": [["Rb", "4e", 0, 0.3652, 0.25], ["Li", "4e", 0, 0.6869, 0.25], ["La", "4a", 0, 0, 0], ["Br", "4e", 0, 0.1019, 0.25], ["Br", "8f", 0.1245, 0.2012, 0.6221], ["Br", "8f", 0.1814, 0.4258, 0.9451]], "relaxed_in": "r²SCAN+rVV10", "starting_structure": "a calculated one from the Alexandria database"}, "values": {"sites": {"Rb": {"Vzz_1e21_V_per_m2": 4.17, "asymmetry": 0.4, "isotope": "87Rb", "quadrupole_coupling_size_MHz": 13.5, "highest_NQR_line_MHz": 6.91}, "Li": {"Vzz_1e21_V_per_m2": -0.028, "asymmetry": 0.88, "isotope": "7Li", "quadrupole_coupling_size_MHz": 0.027, "highest_NQR_line_MHz": 0.015}, "La": {"Vzz_1e21_V_per_m2": 4.68, "asymmetry": 0.64, "isotope": "139La", "quadrupole_coupling_size_MHz": 23.3, "highest_NQR_line_MHz": 4.77}, "Br1": {"Vzz_1e21_V_per_m2": 7.04, "asymmetry": 0.96, "Vzz_axis": "along c", "isotope": "79Br", "quadrupole_coupling_size_MHz": 52.6, "highest_NQR_line_MHz": 30.0}, "Br2": {"Vzz_1e21_V_per_m2": 6.67, "asymmetry": 0.17, "Vzz_axis": "at 37° to its shortest bond (to Li)", "isotope": "79Br", "quadrupole_coupling_size_MHz": 49.8, "highest_NQR_line_MHz": 25.0}, "Br3": {"Vzz_1e21_V_per_m2": 7.01, "asymmetry": 0.52, "Vzz_axis": "at 28° to its shortest bond (to Li)", "isotope": "79Br", "quadrupole_coupling_size_MHz": 52.3, "highest_NQR_line_MHz": 27.3}}}, "ground_state": {"method": "r²SCAN+rVV10", "program": "dft", "energy_above_hull_meV_per_atom": 83, "magnetic_order": "none"}, "notes_on_the_results": {"notes": ["By Löwdin's projections, Br1's p orbital along the axis of Vzz holds 1.73 electrons, and the two across it 1.85 each on average; Br2's p orbital along the axis of Vzz holds 1.80 electrons, and the two across it 1.89 each on average; Br3's p orbital along the axis of Vzz holds 1.80 electrons, and the two across it 1.89 each on average. These counts move charge from anions to cations, so they compare only between sites with like neighbours, and to about 0.03 electron. In our tests an imbalance of under 0.2 electron followed the gradient poorly.", "Where the asymmetry is near 1, Vzz's sign and axis say little."]}, "run_times": {"this_property": ["r²SCAN+rVV10 single point with electric field gradients (16 atoms, 84 k-points): 14 s on 16 vCPUs (Intel Xeon).", "r²SCAN+rVV10 single point (16 atoms, 84 k-points): 23 s on 16 vCPUs (Intel Xeon).", "Together these used 9.9 vCPU-minutes."]}}